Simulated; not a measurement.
{"formula": "NaPbInCl6", "space_group": "P-31c", "property": "spin–orbit splittings at the band edges", "method": {"name": "r²SCAN with spin–orbit coupling", "program": "dft", "known_error": "In our tests on 11 semiconductors with no atom heavier than tellurium, r²SCAN's split-off energies were typically 5% under the measured ones (in Carrier and Wei, arXiv:cond-mat/0403409), while its gaps are usually too narrow, and its spin splittings have had only one test against measurement (Sakano et al., arXiv:1205.3005)."}, "notes": ["The bands, and so the gap, were made self-consistent with spin–orbit coupling, with no atom moved.", "The crystal has an inversion, which with time reversal keeps every level twofold, so no band's spins are split.", "Coordinates of k are in the reciprocal axes of the conventional cell.", "The remaining notes are on the crystal's structure and ground state.", "Without spin–orbit coupling, the gap in r²SCAN+rVV10 of a halide of Tl or Pb is typically about 10% too narrow.", "With spin–orbit coupling a gap in r²SCAN+rVV10 is usually too narrow, so it needn't be nearer the real one than the gap without."], "values": {"r²SCAN_gap_without_the_coupling_eV": 3.47, "r²SCAN_gap_with_the_coupling_eV": 3.22, "valence_top_at": "Γ", "conduction_bottom_at": "near k = (0.33, 0.33, 0.46)", "valence_spin_splitting_meV": 0, "valence_spin_splitting_coefficient_α_eV_Å": 0, "conduction_spin_splitting_meV": 0, "conduction_spin_splitting_coefficient_α_eV_Å": 0}, "structure": {"cell": {"a": 6.798, "c": 12.127}, "sites": [["Na", "2c", "1/3", "2/3", 0.25], ["Pb", "2b", 0, 0, 0], ["In", "2d", "2/3", "1/3", 0.25], ["Cl", "12i", 0.0232, 0.3678, 0.6302]], "relaxed_in": "r²SCAN+rVV10", "starting_structure": "a calculated one from the Alexandria database"}, "ground_state": {"method": "r²SCAN+rVV10", "program": "dft", "energy_above_hull_meV_per_atom": 27, "magnetic_order": "none"}, "notes_on_the_results": {"notes": ["Without the coupling, neither edge is a threefold level that lies clear of the other bands, so no split-off energy is given."]}, "run_times": {"this_property": ["r²SCAN single point, 2 runs (18 atoms): 10 s (32 k-points) and 14 s (75 k-points) on 4 vCPUs (Intel Xeon).", "r²SCAN single point with band energies, 2 runs (18 atoms, 32 k-points): 8 s (bands at 21 k-points) and 9 s (bands at 25 k-points) on 16 vCPUs (Intel Xeon).", "r²SCAN single point with band energies, 2 runs (18 atoms, 32 k-points): 12 s (bands at 6 k-points) and 18 s (bands at 15 k-points) on 4 vCPUs (Intel Xeon).", "r²SCAN+SOC single point with band energies (18 atoms, 32 k-points, with a search for the band edges over many further k-points): 32 s on 16 vCPUs (Intel Xeon).", "Together these used 17 vCPU-minutes."]}}